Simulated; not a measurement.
{"formula": "TiBi2", "space_group": "Fddd", "property": "electric field gradients and quadrupole couplings", "method": {"name": "r²SCAN", "program": "dft", "known_error": "In our tests on 74 crystals, 83 quadrupole couplings of various elements lay typically 10% from the measured ones, and within 25% four times in five, though small ones can be far off."}, "notes": ["The gradients are for atoms at rest. Vzz is the tensor's principal value of largest size. A coupling is the size of eQVzz/h, for the isotope's tabulated quadrupole moment Q (Stone, IAEA, INDC(NDS)-0833, 2021, and for Bi arXiv:2503.19488). A site's number counts its element's sites in the structure's order. The gradients are calculated with harder PAW data than usual, which can change the gradients at elements other than Bi by about a tenth.", "Spin–orbit coupling is left out, which can move the gradients at and beside Bi. In our tests it moved some heavy elements' by next to nothing, and Bi's in Bi₂Se₃ by over half."], "caution": "Some of these results are doubtful; see the notes after them.", "values": {"sites": {"Ti": {"Vzz_1e21_V_per_m2": -3.43, "asymmetry": 0.23, "isotope": "49Ti", "quadrupole_coupling_size_MHz": 20.5, "highest_NQR_line_MHz": 4.37}, "Bi1": {"Vzz_1e21_V_per_m2": -57.5, "asymmetry": 0.54, "Vzz_axis": "at 23° to its shortest bond (to Ti)", "isotope": "209Bi", "quadrupole_coupling_size_MHz": 587, "highest_NQR_line_MHz": 95.5}, "Bi2": {"Vzz_1e21_V_per_m2": -41.5, "asymmetry": 0.27, "Vzz_axis": "at 34° to its shortest bond (to Ti)", "isotope": "209Bi", "quadrupole_coupling_size_MHz": 423, "highest_NQR_line_MHz": 70.1}}}, "structure": {"origin_choice": 2, "cell": {"a": 5.798, "b": 10.242, "c": 19.638}, "sites": [["Ti", "16g", 0.125, 0.125, 0.2513], ["Bi", "16f", 0.125, 0.292, 0.125], ["Bi", "16g", 0.125, 0.125, 0.5467]], "relaxed_in": "r²SCAN", "starting_structure": "a calculated one from the Open Quantum Materials Database"}, "ground_state": {"method": "r²SCAN", "program": "dft", "energy_above_hull_meV_per_atom": 2, "magnetic_order": "none"}, "notes_on_the_results": {"notes": ["By Löwdin's projections, Bi1's p orbital along the axis of Vzz holds 1.28 electrons, and the two across it 1.05 each on average; Bi2's p orbital along the axis of Vzz holds 1.26 electrons, and the two across it 1.06 each on average. These counts move charge from anions to cations, so they compare only between sites with like neighbours, and to about 0.03 electron. They can explain a change of tens of percent in a gradient, but no smaller one.", "At Ti, a coarser mesh of k-points may change the gradient by up to a quarter, or by 0.04 × 10²¹ V/m² where it is small."]}, "run_times": {"this_property": ["r²SCAN single point with electric field gradients, 2 runs (12 atoms, 800 eV cutoff): 13 s (320 k-points) and 24 s (675 k-points) on 16 vCPUs (AMD EPYC).", "r²SCAN single point (12 atoms, 320 k-points): 9 s on 16 vCPUs (AMD EPYC).", "Together these used 12 vCPU-minutes."]}}